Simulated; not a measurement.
{"material": "Mo(110) on ZrC(001) (rock salt structure)", "family": "metal films on conducting carbides and nitrides", "design": {"metal": "Mo(110)", "substrate": "ZrC(001)"}, "interface": "Mo(110) on ZrC(001) (rock salt structure)", "metal_structure": "bcc", "model": "A clean film on a clean face, at 0 K. It is strained to a common cell with at least six of its atoms to a layer, and never to a smaller one or a multiple of that, even where the two lattices match, so it usually meets the face at many different sites. The work of adhesion is the work to part them, or twice the metal's surface energy if that is less. The contact angle follows from it by the Young–Dupré equation.", "method": "r²SCAN+rVV10 with PAW at 450 eV, in the DFT code. The learned potential PET-MAD searched for the face's reconstruction and the film's placing, and DFT relaxed the lowest that it found, with the ceramic's lower half held and the film's outer layers rigid. There is no dipole correction. Each material's crystal and surface energy, and an insulator's band edges, were calculated once beforehand, and aren't among this design's timed runs.", "check_against_measurements": {"summary": "The work of adhesion was compared with published wetting, mostly read at second hand (Samsonov 1980, Xiao 1996, Nicholas 1998, Frage 2002, and others). Nearly all is of liquid drops, whose works were divided by 0.78, the median ratio of the liquids' measured tensions to the calculated surface energies. Only six pairs on these crystals were scored, too few for a verdict. Changes between Ag, Cu, Co and Ni on TiN were 0.89 J/m² off, against 1.68 for predicting none. The one change of substrate was 2.7 J/m² off, against a single doubtful angle for Co on ZrN, so the least change is supported only for a change of metal. On TiN and TiC, Ag, Cu, Co and Sn came out 0.5 to 1.2 J/m² too high. Pairs that reacted in the laboratory or were disputed were left out, though some are allowed here, such as Co on TiC. The angle was not scored, and the height is unchecked. Those six are all on the rock salt structure. Two that were found later, Cu on Mo₂C and Ag on Ti₂SnC, were missed by 0.1 and 0.2 J/m². The second was calculated to wet fully, so its value is just twice silver's surface energy. The other structures are unchecked, as are films of Sb, Bi and compounds.", "properties": {"work of adhesion": {"bar": "missed, with an error in a change of 1.30 J/m² where at most 0.45 was allowed, on 4 independent changes where 8 were needed", "least_change_taken_as_resolved": "1.5 J/m²"}}}, "known_limit": "The work to part is the strained film's, while the metal's surface energy is the unstrained one. The contact angle, the cap on the work of adhesion and any interface energy therefore mix the two, and may be biased where the strain changes the film's area by over 5%, as it does in this cell. The size of that bias wasn't calculated.", "work_of_adhesion_J_per_m2": 3.46, "work_to_part_J_per_m2": 3.46, "work_to_part_before_sides_relax_J_per_m2": 4.96, "work_to_part_by_PET_MAD_J_per_m2": 3.01, "given_back_as_sides_relax_J_per_m2": {"film": 0.45, "ceramic": 1.05}, "contact_angle_degrees": 88, "metal_surface_energy_J_per_m2": 3.37, "ceramic_surface_energy_mean_of_both_faces_J_per_m2": 2.0, "first_layer_above_highest_ceramic_atom_angstrom": 1.69, "first_layer_to_nearest_ceramic_atom": {"Mo–Zr": {"least_angstrom": 2.65, "mean_angstrom": 2.86, "film_atoms": 6, "film_atoms_near_the_least": 4, "near_means_within_angstrom": 0.35}, "Mo–C": {"least_angstrom": 2.22, "mean_angstrom": 2.27, "film_atoms": 6, "film_atoms_near_the_least": 6, "near_means_within_angstrom": 0.35}}, "in_the_top_angstrom_of_a_cell_of_the_bare_face": "1 C and 1 Zr", "area_angstrom2": 44.2, "film_principal_strains": [0.0579, -0.0026], "angle_as_laid_between_film_shortest_in_plane_bond_and_face_shortest_repeat_degrees": 11.3, "k_mesh": [5, 3, 1], "structure_relaxed_by_PET_MAD": {"cell_angstrom": [[3.326, 3.326, 0.0], [-6.651, 6.651, 0.0], [0.0, 0.0, 26.934]], "elements": ["Zr", "Zr", "Zr", "Zr", "C", "C", "C", "C", "Zr", "Zr", "Zr", "Zr", "C", "C", "C", "C", "Zr", "Zr", "Zr", "Zr", "C", "C", "C", "C", "Zr", "Zr", "Zr", "Zr", "C", "C", "C", "C", "Mo", "Mo", "Mo", "Mo", "Mo", "Mo", "Mo", "Mo", "Mo", "Mo", "Mo", "Mo", "Mo", "Mo", "Mo", "Mo", "Mo", "Mo", "Mo", "Mo", "Mo", "Mo", "Mo", "Mo"], "positions_angstrom": [[-1.663, 4.988, 5.564], [-4.988, 4.988, 5.564], [1.663, 1.663, 5.564], [-1.663, 1.663, 5.564], [0.0, 6.65, 5.5], [-3.325, 6.65, 5.5], [-3.325, 9.976, 5.5], [0.0, 3.324, 5.5], [-3.326, 3.326, 7.834], [-3.326, 6.651, 7.834], [0.0, 0.0, 7.834], [-0.0, 3.326, 7.834], [-1.663, 4.988, 7.834], [-4.988, 4.988, 7.834], [1.663, 1.663, 7.834], [-1.663, 1.663, 7.834], [-1.654, 5.008, 10.102], [-4.968, 4.996, 10.115], [1.652, 1.648, 10.163], [-1.677, 1.654, 10.166], [-3.325, 3.351, 10.22], [-3.297, 6.647, 10.218], [0.002, -0.028, 10.173], [-0.026, 3.326, 10.175], [0.111, 6.67, 12.477], [-3.311, 6.759, 12.472], [-3.396, 9.978, 12.423], [0.009, 3.251, 12.425], [-1.719, 5.044, 13.186], [-4.936, 4.947, 13.124], [1.589, 1.611, 12.534], [-1.71, 1.587, 12.539], [1.656, 4.508, 14.711], [2.053, 7.083, 14.933], [-0.961, 6.382, 14.923], [-0.222, 8.97, 14.9], [-2.85, 8.676, 14.922], [4.55, 4.959, 14.702], [2.666, 3.216, 16.992], [3.25, 5.951, 16.997], [0.407, 5.357, 17.0], [0.918, 8.055, 17.054], [-1.886, 7.538, 17.053], [-1.254, 10.35, 16.994], [1.513, 4.246, 19.211], [2.067, 7.018, 19.211], [-0.704, 6.464, 19.211], [-0.15, 9.235, 19.211], [-2.921, 8.681, 19.211], [4.284, 4.801, 19.211], [2.622, 3.138, 21.434], [3.176, 5.909, 21.434], [0.404, 5.355, 21.434], [0.959, 8.126, 21.434], [-1.813, 7.572, 21.434], [-1.258, 10.343, 21.434]]}, "structure_relaxed_by_DFT": {"cell_angstrom": [[3.326, 3.326, 0.0], [-6.651, 6.651, 0.0], [0.0, 0.0, 26.934]], "elements": ["Zr", "Zr", "Zr", "Zr", "C", "C", "C", "C", "Zr", "Zr", "Zr", "Zr", "C", "C", "C", "C", "Zr", "Zr", "Zr", "Zr", "C", "C", "C", "C", "Zr", "Zr", "Zr", "Zr", "C", "C", "C", "C", "Mo", "Mo", "Mo", "Mo", "Mo", "Mo", "Mo", "Mo", "Mo", "Mo", "Mo", "Mo", "Mo", "Mo", "Mo", "Mo", "Mo", "Mo", "Mo", "Mo", "Mo", "Mo", "Mo", "Mo"], "positions_angstrom": [[-1.663, 4.988, 5.564], [-4.988, 4.988, 5.564], [1.663, 1.663, 5.564], [-1.663, 1.663, 5.564], [0.0, 6.65, 5.5], [-3.325, 6.65, 5.5], [-3.325, 9.976, 5.5], [0.0, 3.324, 5.5], [-3.326, 3.326, 7.834], [-3.326, 6.651, 7.834], [0.0, 0.0, 7.834], [0.0, 3.326, 7.834], [-1.663, 4.988, 7.834], [-4.988, 4.988, 7.834], [1.663, 1.663, 7.834], [-1.663, 1.663, 7.834], [-1.655, 5.005, 10.109], [-4.967, 4.988, 10.096], [1.658, 1.642, 10.172], [-1.674, 1.648, 10.17], [-3.326, 3.346, 10.207], [-3.297, 6.645, 10.209], [0.008, -0.035, 10.175], [-0.026, 3.326, 10.175], [0.116, 6.653, 12.486], [-3.304, 6.747, 12.492], [-3.396, 9.957, 12.438], [-0.006, 3.241, 12.44], [-1.694, 5.032, 13.126], [-4.924, 4.92, 13.172], [1.58, 1.61, 12.548], [-1.697, 1.56, 12.541], [1.645, 4.523, 14.726], [2.034, 7.112, 14.957], [-0.987, 6.436, 14.89], [-0.224, 8.989, 14.904], [-2.874, 8.677, 14.965], [4.519, 4.956, 14.731], [2.647, 3.221, 17.022], [3.231, 5.968, 17.019], [0.398, 5.379, 17.02], [0.917, 8.078, 17.066], [-1.892, 7.555, 17.069], [-1.268, 10.359, 17.026], [1.506, 4.263, 19.193], [2.06, 7.034, 19.193], [-0.711, 6.48, 19.193], [-0.157, 9.251, 19.193], [-2.928, 8.697, 19.193], [4.277, 4.817, 19.193], [2.614, 3.154, 21.416], [3.168, 5.925, 21.416], [0.397, 5.371, 21.416], [0.951, 8.142, 21.416], [-1.82, 7.588, 21.416], [-1.266, 10.359, 21.416]]}, "notes_on_the_results": {"warnings": ["The ceramic's top, from which the height is taken, is at its highest C, and 0.67 Å above the bare face's. Of the atoms in its outer 1 Å, 2 of 4 C have risen by 0.62 to 0.67 Å. The rest have kept their heights within 0.1 Å."]}, "run_times": ["search of a film's placings with PET-MAD (56 atoms): 41 s on 16 vCPUs (AMD EPYC).", "r²SCAN+rVV10 relaxation of a slab, 5 runs (24 to 56 atoms): 46 to 188 s each on 16 vCPUs (AMD EPYC, Intel Xeon)."]}